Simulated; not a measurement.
{"material": "amorphous SiO₂/largely crystalline HfO₂ with an oxide layer of 75% Ba and 25% Sr", "family": "dipole layers between amorphous silica and largely crystalline hafnia", "design": {"dopant": "Sr", "codopant": "Ba", "share": 75}, "added_cations_1e14_per_cm2": {"Ba": 5.44, "Sr": 1.81}, "method": "Learned potentials made this structure. NEP89 quenched the two films, and PET-MAD relaxed them, and then, with every mass set to 25 u, melted the middle of the stack at 5000 K, held it at 3200 K for 4.5 ps, cooled it to 1400 K in 9 ps and then to 100 K, and relaxed it. r²SCAN at 500 eV (PAW, Γ point, dipole correction) then relaxed it for up to 12 steps, towards 0.12 eV/Å. Atoms tagged 0 stayed where the potentials put them, and those tagged 2 moved as one body. The undoped stacks' and crystalline oxides' values were calculated beforehand in the DFT code, with the same PAW files. A threshold shift is the vacuum step of a blank, which is the same stack with a layer of HfO₂, less this stack's.", "check_against_measurements": "This method missed its check: for six elements, differences between mean shifts were 0.32 V off, where 0.25 was allowed and predicting no change gives 0.44. That supports a large change's direction, and not its size. The other quantities are unchecked. No measured shift was compared for Ba. Measured with Sr alone, in other stacks: the most negative of five caps of unknown dose (Kirsch et al., Applied Physics Letters, 2008), whose shifts were 0.25 to 0.6 V in size (Sivasubramani et al., VLSI Symposium 2007).", "limits": "There is no silicon channel, gate metal or fixed charge, and the layer was put at the interface by hand. The potentials have no explicit long-range electrostatics. PET-MAD's energies favour large dipoles more than r²SCAN's do, so it probably exaggerates differences between layers. The slab's free faces can set its gap. The melt's height is fixed by an assumed volume for each oxide, which the added thickness mostly repeats.", "note": "This is one small glass. Its step scatters from glass to glass by 0.6 to 1.2 V, depending on the layer, so only the mean of many is a prediction. A state's shares are as the DFT code divides it among the atoms, and another division would give other shares.", "zero_of_the_shifts": "The blank only adds HfO₂ to HfO₂, which should shift nothing, yet its vacuum step lies 0.26 ± 0.05 V from that of the stack with no layer, for an unknown cause. So the zero of these shifts is unsure by about that much, and those from the blank were mostly more negative than the measured ones.", "threshold_shift_of_all_cells_V": {"mean": -1.369, "standard_error": 0.078, "cells": 128, "mean_from_the_stack_with_no_layer": -1.104}, "r2SCAN": {"vacuum_step_hafnia_less_silica_eV": -0.033, "slab_gap_eV": 3.68, "highest_filled_state_shares": {"O": 0.88, "Si": 0.0, "Hf": 0.01, "Ba": 0.08, "Sr": 0.03}, "lowest_empty_state_shares": {"O": 0.69, "Si": 0.23, "Hf": 0.01, "Ba": 0.07, "Sr": 0.0}, "threshold_shift_V": -0.983, "largest_force_left_eV_per_angstrom": 0.083, "dopants": {"Ba": {"effective_coordination_number": 5.61, "oxygen_bond_angstrom": 2.693, "share_of_its_oxygens_on_Si": 0.48, "share_of_its_oxygens_on_Hf": 0.48}, "Sr": {"effective_coordination_number": 5.02, "oxygen_bond_angstrom": 2.485, "share_of_its_oxygens_on_Si": 0.33, "share_of_its_oxygens_on_Hf": 0.56}}, "Si_O_Si_bridges": 45, "oxygens_on_one_Si": 6, "O_O_bonds": 0}, "structure_from_the_learned_potentials": {"cell_angstrom": [10.5, 10.5, 30.0], "elements": "O Si O O O Si Si Si Si O O Si O O O O Si O O O O O O Si O Si O O O O O Si O O O O Si O O Si O O Si O Si Si O O O Si Si Si Si O Si Si O Si O O O Si Si O O O O O O O O O O Hf O O O Hf Hf Hf O O O Hf O O O O Hf Hf Hf Hf O Hf Hf O O O O O Hf Hf O O O Hf Hf Hf O O O O O O O Hf O O O O O O O Hf O O Hf Hf Hf O O Hf O O O O Hf O O O O O O Hf Ba Ba Ba O O Sr O Sr O Ba O Ba O O O Ba", "tags": "1001110111111100000110001101011101111010101110000101000111010000011100012222111221212111111121221122212122212222111211122112121221112211221122121111111111111111", "positions_angstrom": [[6.684, 10.267, 12.045], [4.524, 10.298, 6.085], [1.972, 4.996, 6.631], [3.14, 10.441, 10.023], [2.988, 6.172, 10.942], [4.879, 3.675, 12.512], [3.104, 3.962, 7.202], [9.409, 7.342, 12.424], [7.872, 9.484, 11.267], [1.025, 8.869, 10.187], [8.008, 6.608, 12.911], [2.081, 9.744, 11.045], [5.209, 2.077, 12.35], [7.671, 2.803, 10.617], [4.598, 0.019, 7.723], [3.506, 0.895, 5.422], [0.924, 6.164, 7.096], [7.426, 4.479, 6.478], [9.435, 8.549, 8.795], [3.09, 6.701, 13.633], [8.502, 10.462, 10.108], [1.912, 10.171, 7.027], [0.801, 6.593, 8.666], [9.848, 1.529, 6.43], [0.012, 6.871, 13.465], [7.509, 5.19, 12.391], [3.828, 8.836, 5.861], [10.251, 0.354, 14.171], [4.62, 3.964, 6.534], [3.726, 3.957, 13.554], [5.141, 6.459, 9.537], [0.054, 7.7, 9.627], [3.237, 8.404, 8.38], [7.64, 1.85, 13.174], [6.202, 4.529, 13.064], [5.125, 7.347, 11.949], [6.222, 0.99, 13.043], [7.57, 10.186, 7.678], [8.772, 4.147, 12.557], [2.565, 8.672, 6.905], [1.425, 0.281, 12.072], [9.697, 3.078, 6.836], [8.508, 2.602, 12.031], [7.331, 8.048, 10.656], [5.78, 7.633, 10.484], [2.15, 1.126, 6.305], [9.974, 0.565, 7.743], [9.91, 5.659, 6.712], [6.497, 2.114, 7.066], [4.036, 5.312, 9.944], [7.138, 0.727, 6.495], [0.462, 1.234, 13.058], [8.919, 4.444, 7.184], [8.658, 4.427, 8.803], [4.135, 9.626, 9.008], [7.367, 4.149, 9.724], [5.323, 9.045, 9.847], [3.517, 7.191, 12.193], [6.092, 4.233, 8.68], [2.86, 8.67, 11.99], [2.488, 2.455, 7.201], [8.942, 10.105, 8.561], [6.124, 3.7, 7.137], [1.508, 7.546, 6.422], [8.492, 1.073, 5.65], [7.2, 5.335, 10.8], [9.957, 1.936, 11.901], [9.951, 6.87, 10.906], [3.309, 4.565, 8.667], [6.03, 0.002, 5.549], [0.724, 1.404, 5.572], [4.555, 4.166, 10.974], [3.646, 2.751, 22.76], [5.396, 3.867, 23.041], [0.149, 5.277, 22.559], [5.389, 5.238, 24.51], [1.936, 4.119, 20.887], [6.951, 0.21, 20.459], [7.202, 5.604, 20.408], [7.148, 1.284, 24.151], [7.146, 0.028, 22.569], [8.898, 9.761, 20.613], [1.894, 10.488, 24.523], [5.451, 2.807, 18.972], [7.143, 8.001, 22.752], [5.398, 9.341, 20.903], [1.89, 9.341, 20.932], [8.944, 9.316, 17.037], [1.804, 8.034, 18.721], [3.579, 0.172, 20.378], [0.076, 5.7, 20.445], [1.948, 2.895, 19.086], [3.634, 5.278, 22.56], [8.892, 3.148, 18.942], [8.899, 3.866, 23.044], [8.892, 5.241, 24.511], [5.236, 6.573, 20.234], [5.4, 4.119, 20.952], [8.901, 10.488, 24.521], [5.396, 10.489, 24.524], [5.393, 9.119, 23.051], [3.684, 5.283, 20.501], [3.643, 0.027, 22.567], [3.762, 4.131, 18.855], [0.148, 2.751, 22.762], [3.639, 6.529, 24.145], [1.896, 3.868, 23.048], [0.371, 0.196, 20.472], [0.147, 0.029, 22.563], [0.142, 8.003, 22.755], [5.4, 2.431, 24.571], [1.888, 7.682, 24.574], [8.873, 4.14, 20.874], [6.838, 9.684, 18.739], [10.459, 1.784, 19.244], [3.647, 1.282, 24.151], [7.5, 1.732, 19.282], [7.374, 7.114, 18.884], [0.472, 9.591, 18.776], [1.898, 2.431, 24.578], [5.394, 7.679, 24.573], [0.142, 4.386, 18.951], [2.558, 0.083, 15.79], [7.141, 6.532, 24.14], [5.126, 7.836, 17.106], [7.138, 5.277, 22.555], [5.569, 8.114, 18.968], [8.894, 9.119, 23.047], [0.148, 1.28, 24.151], [3.451, 1.473, 18.741], [2.082, 6.589, 20.11], [8.902, 8.514, 18.75], [7.15, 2.752, 22.757], [8.889, 7.681, 24.572], [3.614, 9.149, 18.929], [1.772, 3.166, 17.096], [1.892, 9.119, 23.048], [3.641, 8.002, 22.761], [5.516, 2.178, 17.134], [5.282, 1.381, 20.482], [1.892, 5.239, 24.522], [8.897, 2.432, 24.578], [8.9, 6.683, 20.847], [0.142, 6.533, 24.145], [1.469, 8.739, 14.552], [1.25, 4.683, 12.501], [0.39, 0.849, 16.679], [7.052, 4.277, 18.876], [2.079, 7.22, 16.962], [3.271, 2.258, 15.226], [10.387, 7.068, 18.747], [4.522, 10.28, 16.831], [9.054, 3.056, 16.999], [4.168, 5.947, 15.968], [1.3, 2.449, 13.696], [0.112, 5.175, 16.592], [5.679, 0.562, 14.472], [9.052, 8.937, 12.265], [1.969, 1.405, 20.711], [7.635, 1.011, 16.166]]}, "structure_after_r2SCAN": {"cell_angstrom": [10.5, 10.5, 30.0], "elements": "O Si O O O Si Si Si Si O O Si O O O O Si O O O O O O Si O Si O O O O O Si O O O O Si O O Si O O Si O Si Si O O O Si Si Si Si O Si Si O Si O O O Si Si O O O O O O O O O O Hf O O O Hf Hf Hf O O O Hf O O O O Hf Hf Hf Hf O Hf Hf O O O O O Hf Hf O O O Hf Hf Hf O O O O O O O Hf O O O O O O O Hf O O Hf Hf Hf O O Hf O O O O Hf O O O O O O Hf Ba Ba Ba O O Sr O Sr O Ba O Ba O O O Ba", "tags": "1001110111111100000110001101011101111010101110000101000111010000011100012222111221212111111121221122212122212222111211122112121221112211221122121111111111111111", "positions_angstrom": [[6.71, 10.265, 11.944], [4.524, 10.298, 6.085], [1.972, 4.996, 6.631], [3.139, 10.455, 9.991], [3.026, 6.17, 10.891], [4.939, 3.702, 12.433], [3.104, 3.962, 7.202], [9.438, 7.316, 12.399], [7.917, 9.464, 11.234], [1.028, 8.868, 10.165], [8.02, 6.621, 12.892], [2.093, 9.738, 11.016], [5.279, 2.102, 12.328], [7.702, 2.807, 10.573], [4.598, 0.019, 7.723], [3.506, 0.895, 5.422], [0.924, 6.164, 7.096], [7.426, 4.479, 6.478], [9.435, 8.549, 8.795], [3.072, 6.673, 13.567], [8.554, 10.476, 10.104], [1.912, 10.171, 7.027], [0.801, 6.593, 8.666], [9.848, 1.529, 6.43], [0.053, 6.801, 13.395], [7.546, 5.201, 12.366], [3.828, 8.836, 5.861], [10.219, 0.434, 14.05], [4.62, 3.964, 6.534], [3.758, 4.004, 13.426], [5.174, 6.475, 9.485], [0.057, 7.701, 9.62], [3.237, 8.404, 8.38], [7.751, 1.83, 13.056], [6.245, 4.538, 13.044], [5.141, 7.34, 11.914], [6.327, 0.998, 12.942], [7.57, 10.186, 7.678], [8.813, 4.169, 12.5], [2.565, 8.672, 6.905], [1.442, 0.292, 12.007], [9.697, 3.078, 6.836], [8.602, 2.629, 11.948], [7.356, 8.049, 10.606], [5.802, 7.639, 10.455], [2.15, 1.126, 6.305], [9.974, 0.565, 7.743], [9.91, 5.659, 6.712], [6.497, 2.114, 7.066], [4.076, 5.328, 9.905], [7.138, 0.727, 6.495], [0.536, 1.276, 12.984], [8.919, 4.444, 7.184], [8.658, 4.427, 8.803], [4.135, 9.626, 9.008], [7.367, 4.157, 9.714], [5.333, 9.05, 9.828], [3.524, 7.19, 12.152], [6.092, 4.233, 8.68], [2.886, 8.665, 11.934], [2.488, 2.455, 7.201], [8.942, 10.105, 8.561], [6.124, 3.7, 7.137], [1.508, 7.546, 6.422], [8.492, 1.073, 5.65], [7.214, 5.349, 10.78], [10.079, 2.039, 11.806], [9.942, 6.854, 10.871], [3.309, 4.565, 8.667], [6.03, 0.002, 5.549], [0.724, 1.404, 5.572], [4.646, 4.173, 10.897], [4.141, 2.768, 22.365], [5.891, 3.885, 22.646], [0.644, 5.295, 22.164], [5.884, 5.256, 24.115], [2.437, 4.124, 20.5], [7.443, 0.216, 20.059], [7.69, 5.633, 20.034], [7.644, 1.302, 23.755], [7.641, 0.045, 22.174], [9.386, 9.792, 20.23], [2.39, 10.505, 24.127], [5.974, 2.857, 18.596], [7.638, 8.019, 22.356], [5.913, 9.358, 20.496], [2.366, 9.348, 20.526], [9.537, 9.154, 16.586], [2.28, 8.076, 18.452], [4.06, 0.185, 19.981], [0.555, 5.723, 20.077], [2.43, 2.904, 18.753], [4.129, 5.296, 22.164], [9.368, 3.189, 18.567], [9.394, 3.883, 22.649], [9.387, 5.258, 24.116], [5.722, 6.587, 19.823], [5.9, 4.135, 20.557], [9.396, 10.506, 24.126], [5.891, 10.506, 24.129], [5.888, 9.136, 22.656], [4.18, 5.306, 20.12], [4.138, 0.044, 22.172], [4.248, 4.136, 18.48], [0.643, 2.768, 22.366], [4.134, 6.547, 23.75], [2.391, 3.886, 22.652], [0.846, 0.226, 20.097], [0.642, 0.046, 22.168], [0.637, 8.02, 22.359], [5.895, 2.448, 24.175], [2.383, 7.699, 24.179], [9.353, 4.168, 20.484], [7.383, 9.694, 18.316], [10.922, 1.826, 18.911], [4.142, 1.299, 23.755], [7.993, 1.752, 18.891], [7.881, 7.12, 18.508], [0.947, 9.638, 18.395], [2.394, 2.448, 24.183], [5.889, 7.696, 24.177], [0.617, 4.409, 18.58], [2.837, 0.032, 15.379], [7.636, 6.549, 23.745], [5.604, 7.814, 16.734], [7.634, 5.294, 22.16], [6.09, 8.126, 18.571], [9.389, 9.136, 22.652], [0.643, 1.297, 23.756], [3.825, 1.412, 18.316], [2.574, 6.596, 19.784], [9.408, 8.515, 18.362], [7.645, 2.769, 22.362], [9.384, 7.698, 24.176], [4.113, 9.125, 18.58], [2.236, 3.222, 16.758], [2.387, 9.136, 22.653], [4.136, 8.019, 22.365], [5.944, 2.233, 16.771], [5.755, 1.386, 20.037], [2.388, 5.256, 24.126], [9.392, 2.449, 24.182], [9.378, 6.706, 20.481], [0.637, 6.55, 23.749], [1.386, 8.673, 14.625], [1.322, 4.626, 12.407], [0.798, 0.998, 16.386], [7.543, 4.309, 18.485], [2.551, 7.266, 16.693], [3.69, 2.21, 15.038], [10.888, 7.086, 18.426], [4.801, 10.159, 16.436], [9.524, 3.072, 16.63], [4.515, 5.9, 15.71], [1.415, 2.438, 13.65], [0.579, 5.176, 16.239], [5.863, 0.527, 14.368], [9.084, 8.915, 12.241], [2.456, 1.422, 20.365], [8.03, 0.914, 15.885]]}, "run_times": ["melt and quench of 2 cells with the learned potential PET-MAD, 64 runs (160 atoms): 3,698 to 8,943 s each on 4 vCPUs (AMD EPYC, Intel Xeon).", "r²SCAN relaxation, 128 runs (160 atoms): 133 to 767 s each on 16 vCPUs (AMD EPYC, Intel Xeon).", "HSE06 single point, 4 runs (160 atoms): 456 to 1,087 s each on 16 vCPUs (AMD EPYC, Intel Xeon)."]}